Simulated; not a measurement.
{"property": "binding of a point defect to a dislocation", "host": "SiC", "host_structure": "4H", "dislocation": "basal 30° Shockley partial", "burgers_vector": "1/3⟨1-100⟩, 1.78 Å long", "line": "⟨11-20⟩", "glide_plane": "(0001)", "core": "Si core", "form": "glide set, with its core atoms paired along the line", "defect": "W in place of Si", "series": ["Substitutes for Si, and its vacancy, at the basal 30° Shockley partial (Si core) in 4H-SiC, by defect", "W in place of Si at the dislocations of 4H-SiC, by dislocation"], "definition": "The defect's energy in the perfect crystal less that at its best place found at the core, each over the same cell without it, so that a positive value means attraction. The defect is defined by the atoms added and removed, and may take any shape. The main value has the Fermi level at the middle of each method's own gap, and on each side the charge that HSE06 makes stable there, among those found. The cores' own bands keep their filling.", "cell": "A periodic cell of 896 atoms, 12.3 Å long along the line, has two straight dislocations of opposite sign, joined by a ribbon of single Shockley stacking fault. Each lies 17 Å from the nearest other, and the cell was strained to cancel its mean stress, except along the line. The two cores are chemically unlike. One dislocation takes the defect.", "method": "Plane-wave PAW DFT in our DFT code, at 0 K, with no vibrations or spin–orbit coupling. Every run has a cutoff of 330 eV (the middle of its fade, and below the program's default for many elements) and Gaussian smearing of 0.01 eV. r²SCAN relaxed the structures, at its own lattice. The values in HSE06 and a dielectric-dependent r²SCAN hybrid (15.1% exact exchange, which is 1/ε∞ in r²SCAN) are single points on those. Each supercell's energy follows our DFT code's search for lower electronic states, magnetic ones included. The reference is a perfect supercell of 896 atoms with the same length along the line. Forces are under 0.02 eV/Å, at the k-point (¼, ¼, ¼). Charged cells have Kumagai and Oba's correction, with r²SCAN's static permittivity (a mean of 10.0), and the two cells are aligned by the potential at the atoms farthest from the cores. A charge counts only where our own test finds its carriers bound to the defect, and not spread through the cell or along a core. A carrier that only a hybrid's own relaxation would trap is missed.", "search": "At the core the learned potential PET-MAD made 62 relaxations, from unlike sites and from random leaps. At each charge of the main search another learned potential relaxed 40 starts. DFT relaxed 24 structures: the lowest of those and some sites picked for their strain or bonding, and at other charges its own lowest and some with a bond opened. The perfect crystal was searched likewise, with 12 in DFT.", "known_errors": "This kind of calculation missed its small check against measurements. In Si, r²SCAN binds neutral O 44% and neutral B 90% more strongly than measured, and neutral Au 53% more weakly, though measurements average over sites. A weaker check of sites, mostly against images of nitride alloys, passed with 9 of 10: in eight cases in GaN, AlN and diamond (four from one experiment) r²SCAN puts the solute on the observed side of the core, as its size alone would, and in GaN it picks the dislocation that gathers more Al, but not the one that gathers more Mg. Binding energies in other hosts, and the charge levels, are unchecked. In 15 repeats, a cell with 1.8 times the atoms changed r²SCAN's binding by 0.025 eV (3%) on average, and by up to 0.08 eV (20%) for a charged dopant in GaAs. In 5, a longer line changed it by 0.016 eV (1%) on average. In 29 random cases, two searches from different seeds, one twice as wide and neither with exchanges of atoms, gave main values within 0.05 eV in 25. For a vacancy and an interstitial in SiC they differed by 0.6 and 0.7 eV (19 and 66%). In 6 cases the energy at some charge differed by over 0.1 eV, so the other charges and the levels are less sure. On 67 bindings in 14 semiconductors, r²SCAN in VASP differed by 0.024 eV (2%) on average, and at most by 0.18 eV (43%), for Cu in InP. That leaves out five in which VASP ended in another spin state, and those in which it gave no value. In 58 tests of r²SCAN, PBEsol and RPBE on small cells, these settings gave forces within 0.5% of those at 600 eV with the default cores.", "charge": {"at_the_core": 1, "in_the_perfect_crystal": 1}, "binding_energy_eV": {"r²SCAN": 0.87, "HSE06": 0.85, "dielectric-dependent r²SCAN hybrid": 0.88}, "agreement": "All find attraction. They span 0.03 eV, or 3% of their mean size.", "by_charge": {"+2": {"r²SCAN at the core": "4 C at 1.93–2.05 Å, 0.0 μB", "r²SCAN in the perfect crystal": "4 C at 1.96 Å, 0.0 μB", "binding_eV": {"r²SCAN": 0.61, "HSE06": 0.6}}, "+1": {"r²SCAN at the core": "4 C at 2.01–2.04 Å, 1.0 μB", "r²SCAN in the perfect crystal": "4 C at 1.98–2.01 Å, 1.0 μB", "binding_eV": {"r²SCAN": 0.87, "HSE06": 0.85}}, "0": {"r²SCAN at the core": "4 C at 2.02–2.09 Å, 2.0 μB", "r²SCAN in the perfect crystal": "4 C at 2.03–2.07 Å, 2.0 μB", "binding_eV": {"r²SCAN": 0.79, "HSE06": 0.79}}, "−1": {"r²SCAN at the core": "3 C + 1 Si at 1.99–2.43 Å, 1.0 μB, but not stable while the clean core is neutral, so the core itself may hold these carriers", "r²SCAN in the perfect crystal": "4 C at 2.03–2.10 Å, 3.0 μB, and metastable, as freeing carriers to a band gains 0.13 eV"}, "−2": {"r²SCAN at the core": "3 C + 1 Si at 2.01–2.41 Å, 0.0 μB, but not stable while the clean core is neutral, so the core itself may hold these carriers", "r²SCAN in the perfect crystal": "4 C at 2.05–2.26 Å, 0.0 μB, and metastable, as freeing carriers to a band gains 0.75 eV"}}, "charge_levels": {"about": "Transitions between the charges that count, in eV above the perfect crystal's valence edge, so with no shallow, hydrogen-like ones. HSE06 has only the charges that r²SCAN makes stable in or near its gap, at the core or in the crystal. The core's are given only within the window in which the clean core stays neutral, as judged by the clean array's bands and by opening a bond to trap two carriers.", "r²SCAN": {"crystal's_gap": 2.61, "in_the_perfect_crystal": {"+2/+1": 0.76, "+1/0": 1.34}, "window": [0.44, 2.44], "at_the_core": {"+2/+1": 0.51, "+1/0": 1.42}, "binding_eV_with_the_Fermi_level_at_the_window's_ends": [0.61, 0.79]}, "HSE06": {"crystal's_gap": 3.14, "in_the_perfect_crystal": {"+2/+1": 1.03, "+1/0": 1.69, "0/−1": 3.13}, "window": [0.72, 2.96], "at_the_core": {"+2/+1": 0.78, "+1/0": 1.75}, "binding_eV_with_the_Fermi_level_at_the_window's_ends": [0.6, 0.81]}}, "by_place": {"about": "r²SCAN's binding at each unlike place that it relaxed, with the charge 0 there and in the perfect crystal. The crystal has hexagonal and cubic sites, and the reference is the lower, so a place of the other sort includes their difference.", "columns": ["x from the core's middle (Å)", "y", "the clean site's volume (% over the crystal's)", "nearest atoms", "binding (eV)"], "rows": [[1.4, -2.4, 3.8, "4 C at 2.02–2.09 Å", 0.79], [1.4, -2.3, 4.3, "4 C at 2.04–2.08 Å", 0.75], [-1.3, -2.3, 3.3, "4 C at 2.01–2.10 Å", 0.73], [2.4, 0.1, -3.1, "4 C at 2.04–2.11 Å", 0.72], [2.5, 0.1, -1.6, "4 C at 2.00–2.09 Å", 0.28], [0.2, 0.5, 11.6, "3 C + 1 Si at 1.94–2.45 Å, with 0 μB, for 2 in the crystal", 0.26], [11.6, 7.7, -0.7, "4 C at 2.03–2.07 Å", 0.07, "between the dislocations"], [0.8, 2.7, -4.7, "4 C at 2.01–2.07 Å", 0.03]]}, "structures_in_r²SCAN": {"about": "Of the main states. Atoms are given in Å from the guest, with z along the line, and at the core y normal to (0001). The crystal's nearest neighbours are 1.89 Å apart. A Löwdin charge depends on its basis, and suits only a comparison of the two places.", "clean_core": {"period_ang": 6.16, "in_6.16_ang_of_line": {"rings_of_3_4_5_or_7_atoms": {"5": 3}, "atoms_without_their_four_usual_neighbours": {"Si bonded to 3 C and 1 Si": 2}}, "shortest_and_longest_bonds_ang": {"Si–C": [1.83, 1.99], "Si–Si": [2.36, 2.36]}, "least_and_greatest_bond_angle_deg": [91, 124]}, "at_the_core": {"ang_from_the_core's_middle": 2.7, "side": "away from the extra half-plane (stretched)", "clean_site's_Voronoi_volume_percent_over_the_crystal's": 4.3, "clean_site's_neighbours": {"C": 4}, "electron's_potential_energy_at_the_clean_site_over_the_far_atoms'_eV": -0.22, "nearest_atoms": "4 C at 2.01–2.04 Å", "ang_off_its_site": 0.06, "host_atoms_that_moved_over_0.3_bonds": 0, "Lowdin_charge_e": 1.2, "moment_added_to_the_cell_muB": 1.0, "guest's_Hirshfeld_moment_muB": 0.67, "charge_correction_eV": 0.08, "atoms": ["W 0.00 0.00 0.00", "C 1.04 -0.61 1.61", "C 0.99 -0.67 -1.62", "C 0.19 1.98 0.33", "C -1.92 -0.56 -0.41", "Si -2.82 0.07 1.11", "Si 1.14 2.55 -1.23", "Si 0.92 -2.52 1.47", "C -0.02 -3.10 -0.12", "Si 0.08 0.05 3.10", "Si -1.84 -2.49 -0.27", "Si 0.05 0.04 -3.13", "Si 2.80 0.02 -1.47", "Si 0.92 -2.55 -1.65", "Si -1.42 2.77 0.95", "Si 2.84 0.02 1.63", "C -1.77 -0.52 2.71", "C 0.28 1.90 -2.77"]}, "in_the_perfect_crystal": {"nearest_atoms": "4 C at 1.98–2.01 Å", "ang_off_its_site": 0.08, "host_atoms_that_moved_over_0.3_bonds": 0, "Lowdin_charge_e": 1.18, "moment_added_to_the_cell_muB": 1.0, "guest's_Hirshfeld_moment_muB": 0.67, "charge_correction_eV": 0.08, "atoms": ["W 0.00 0.00 0.00", "C -1.90 -0.56 -0.02", "C 0.99 -0.59 1.62", "C 0.98 -0.61 -1.64", "C -0.01 2.01 0.00", "C 0.02 -3.04 -0.01", "Si -1.79 -2.48 -0.01", "Si 0.93 -2.48 1.56", "Si 0.93 -2.49 -1.58", "Si 0.01 0.08 3.11", "Si -2.70 0.09 1.57", "Si 0.01 0.08 -3.12", "Si -2.71 0.09 -1.59", "Si 2.74 0.08 -1.56", "Si 2.75 0.08 1.55", "Si 1.81 2.60 -0.01", "Si -0.89 2.61 -1.57", "Si -0.90 2.62 1.56"]}}, "run_times": ["r²SCAN relaxation of the host alone in the dipole's cell, with a search for lower electronic states, in our DFT code (896 atoms): 552 s on 32 vCPUs (AMD EPYC).", "a search of a defect's sites and shapes, with the learned potential PET-MAD, 2 runs (896 atoms): 223 to 409 s each on 16 vCPUs (AMD EPYC, Intel Xeon).", "r²SCAN relaxation of the defect in the dipole's cell, with a search for lower electronic states, in our DFT code, 24 runs (896 atoms): 42 to 229 s each on one H100.", "relaxations with a learned potential, and not DFT, 10 runs (896 atoms): 7 to 14 s each on one shared H100.", "HSE06 single point of the defect in the dipole's cell, with a search for lower electronic states, in our DFT code, 5 runs (896 atoms): 71 to 155 s each on one H100.", "HSE06 single point of the host alone in the dipole's cell, with a search for lower electronic states, in our DFT code (896 atoms): 57 s on one H200.", "r²SCAN relaxation of carriers that the clean core traps, in the dipole's cell, with a search for lower electronic states, in our DFT code, 2 runs (896 atoms): 548 to 551 s each on 32 vCPUs (AMD EPYC).", "HSE06 single point of carriers that the clean core traps, in the dipole's cell, with a search for lower electronic states, in our DFT code (896 atoms): 56 s on one H200.", "dielectric-dependent r²SCAN hybrid single point of the defect in the dipole's cell, with a search for lower electronic states, in our DFT code (896 atoms): 138 s on one H100.", "dielectric-dependent r²SCAN hybrid single point of the host alone in the dipole's cell, with a search for lower electronic states, in our DFT code (896 atoms): 78 s on one H200.", "r²SCAN relaxation of the host alone in the perfect supercell, with a search for lower electronic states, in our DFT code (896 atoms): 455 s on 32 vCPUs (AMD EPYC).", "r²SCAN relaxation of the defect in the perfect supercell, with a search for lower electronic states, in our DFT code, 12 runs (896 atoms): 42 to 209 s each on one H100.", "HSE06 single point of the defect in the perfect supercell, with a search for lower electronic states, in our DFT code, 4 runs (896 atoms): 70 to 134 s each on one H100.", "HSE06 single point of the host alone in the perfect supercell, with a search for lower electronic states, in our DFT code (896 atoms): 61 s on one H200.", "dielectric-dependent r²SCAN hybrid single point of the defect in the perfect supercell, with a search for lower electronic states, in our DFT code (896 atoms): 206 s on one H100.", "dielectric-dependent r²SCAN hybrid single point of the host alone in the perfect supercell, with a search for lower electronic states, in our DFT code (896 atoms): 88 s on one H100."]}